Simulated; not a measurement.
{"formula": "Mg30CdZnO32", "space_group": "P4/mmm", "property": "refractive index and optical absorption", "method": {"name": "r²SCAN by independent particles, moved to HSE06's gap, without excitons, local fields, phonons or spin–orbit coupling", "program": "dft", "known_error": "In our tests on 54 crystals with direct gaps over 1.2 eV, it missed the refractive index measured below the gap by 3% on average, while Abbe numbers were about a quarter too high, and absorption near the edge was often only half the measured."}, "notes": ["But for a few atoms, the crystal's cell is nearly 32 copies of a smaller one. The smaller cell's bands and phonon branches are folded into this one's zone, so a gap may be direct, or a state or mode lie at Γ, only by that folding.", "The remaining notes are on the crystal's structure and ground state.", "The gap in r²SCAN is typically 20 to 30% too narrow, by our tests."], "values": {"refractive_index_at_long_wavelengths": 1.71, "electronic_permittivity": 2.92, "refractive_index_at_589_nm": 1.73, "birefringence_at_long_wavelengths": 0.004, "birefringence_at_589_nm": 0.004, "abbe_number": 62, "onset_of_direct_absorption_at_1_per_μm_eV": 6.11, "onset_above_band_gap_eV": 0.8, "onset_of_direct_absorption_at_10_per_μm_eV": 6.59, "direct_absorption_at_589_nm_per_μm": 0, "efficiency_of_an_ideal_solar_cell_0.5_μm_thick_by_direct_absorption_percent": 0.0}, "structure": {"cell": {"a": 8.461, "c": 8.45}, "sites": [["Mg", "1a", 0, 0, 0], ["Mg", "1b", 0, 0, 0.5], ["Mg", "2e", 0, 0.5, 0.5], ["Mg", "2f", 0, 0.5, 0], ["Mg", "4j", 0.2477, 0.2477, 0], ["Mg", "4k", 0.2499, 0.2499, 0.5], ["Mg", "8s", 0.2498, 0, 0.2503], ["Mg", "8t", 0.2473, 0.5, 0.2526], ["Cd", "1c", 0.5, 0.5, 0], ["Zn", "1d", 0.5, 0.5, 0.5], ["O", "2g", 0, 0, 0.2503], ["O", "2h", 0.5, 0.5, 0.2629], ["O", "4i", 0, 0.5, 0.2514], ["O", "4l", 0.2481, 0, 0], ["O", "4m", 0.2491, 0, 0.5], ["O", "4n", 0.2368, 0.5, 0], ["O", "4o", 0.2441, 0.5, 0.5], ["O", "8r", 0.2505, 0.2505, 0.2498]], "relaxed_in": "r²SCAN", "starting_structure": "a calculated one from the Materials Project"}, "ground_state": {"method": "r²SCAN", "program": "dft", "energy_above_hull_meV_per_atom": 17, "magnetic_order": "none"}, "notes_on_the_results": {"notes": ["Every transition is moved up by 1.01 eV, which makes the least direct gap 5.31 eV, as in HSE06. That is also its band gap.", "The transition across r²SCAN's least direct gap, at Γ, is forbidden or nearly so: its Kane energy 2|p|²/m is under 0.01 eV. The first transition at that point whose mean Kane energy is 1 eV or more lies 0.80 eV higher.", "Direct absorption that is under 1 per μm, but can still matter in a thick piece, begins at the least direct gap of 5.31 eV.", "Up to 12 eV, the mean ε₂, smoothed, has peaks of 1.0 at 7.2 eV and 2.8 at 11.0 eV.", "The onsets share the error of HSE06's gap. In our tests on crystals other than halides to which it gave 4 to 6 eV, HSE06 missed 14 measured band gaps by 0.4 eV on average, nearly always too narrow, and 28 edges of absorption by as much, either way."]}, "run_times": {"this_property": ["HSE06 single point with band energies (64 atoms, 3×3×3 k-mesh, bands at 2 k-points): 59 s on 32 vCPUs (AMD EPYC).", "r²SCAN single point with independent-particle optics, 2 runs (64 atoms, 36 k-points): 26 s (1 k-point for the optics, 95 empty bands) and 14 min (150 empty bands) on 16 vCPUs (AMD EPYC).", "Together these used 4.5 vCPU-hours."]}}